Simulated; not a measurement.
{"formula": "LaFe3Si2", "space_group": "P6_3/mmc", "property": "optical response and colour of a metal", "method": {"name": "r²SCAN", "program": "dft", "known_error": "In our tests on 21 metals, its reflectance near 633 nm missed the measured one by 4 percentage points in the median, but by 19 to 28 in copper, TiN and AuAl₂, and in an earlier test by 38 in VN."}, "notes": ["The spectrum is that of independent particles, without local fields or spin–orbit coupling. The free electrons' damping isn't calculated, but taken as 0.1 eV. The transitions between bands are smeared by 0.1 eV, and their lifetimes, which would smooth peaks and dips, are left out.", "A reflectance is a flat surface's at normal incidence, and the colour is that of its mirror reflection in daylight. They and ε are means over polarisations. The film is free-standing and has that mean ε, and the sunlight is AM1.5G. The sphere is far smaller than the wavelength, and a value for a range is a mean over photon energy.", "These are the figures of the magnetic order that is given, and can change much with that order. The plasma energy and colour can be far off if the moments are false. r²SCAN misplaces the f levels of La, so the transitions from or to them are unreliable.", "The lowest plasmon is taken as the first energy at which ε₁ rises through zero with an ε₂ under 2, or under 5 if that zero is sharp. The strongest peak of energy loss can lie far higher. Over 8 eV ε₁ often grazes zero, so the plasmon can be many eV wide, and another zero could have counted. Its energy hasn't been tested against measurement.", "The remaining notes are on the crystal's structure and ground state.", "r²SCAN can give a metal moments that are too large, or that the real one lacks, and can choose the wrong order."], "structure": {"cell": {"a": 3.994, "c": 14.191}, "sites": [["La", "2b", 0, 0, 0.25], ["Fe", "2a", 0, 0, 0], ["Fe", "4f", "1/3", "2/3", 0.0659], ["Si", "4f", "1/3", "2/3", 0.5998]], "relaxed_in": "r²SCAN", "starting_structure": "a calculated one from the Alexandria database"}, "values": {"unscreened_plasma_energy_of_free_electrons_eV": 4.0, "least_unscreened_plasma_energy_over_polarisations_eV": 3.33, "polarisation_of_plasmon_and_onset": "across c", "lowest_plasmon_eV": 15.58, "interband_onset_eV": null, "reflectance_percent": {"450 nm": 48, "550 nm": 51, "633 nm": 54, "650 nm": 54}, "permittivity_at_633_nm": {"ε1": -2.2, "ε2": 17}, "interband_ε2": {"0.5 eV": 57, "0.75 eV": 39, "1 eV": 31, "1.25 eV": 23, "1.5 eV": 21, "2 eV": 17, "3 eV": 10, "5 eV": 7.2}, "plasmonic_quality_−ε1/ε2_at_633_nm": 0.13, "colour_CIELAB": {"L*": 77, "a*": 2, "b*": 4, "C*": 4}, "sunlight_absorbed_by_an_opaque_piece_percent": 44, "daylight_through_a_10_nm_film_percent": 30, "width_of_hyperbolic_range_eV": 0.0, "absorption_of_a_small_sphere_in_water_um2_per_um3": {"400 to 700 nm": 19, "700 to 1350 nm": 6.2}, "mean_interband_ε2_from_800_to_2500_nm": 32}, "ground_state": {"method": "r²SCAN", "program": "dft", "energy_above_hull_meV_per_atom": 0, "magnetic_order": "ferromagnetic"}, "notes_on_the_results": {"notes": ["The free electrons' plasma energy is 4.00 eV (4.3 across c and 3.3 along c). The plasmon is given for light polarised across c, where the crystal conducts best. That polarisation's ε₁ first rises through zero at 3.31 eV, but with an ε₂ of 8.5 that is too damped to count as a plasmon. The lowest zero that is sharp, or has little loss, is the plasmon at 15.58 eV.", "For light polarised across c, the ε₂ of the transitions between bands is already over 1 at 0.3 eV, the lowest energy that is looked at, so no onset is given. A clear window, in which it stays under 1 just above the plasmon, is looked for only where the plasmon lies under 5 eV.", "At 633 nm, by axis, ε is −5.1 + 18i across c and 3.5 + 16i along c. Depending on the polarisation, it reflects 58% across c and 47% along c, a contrast of 11 points.", "The absorption of a small sphere of it in water has no strong, clear peak between 0.5 and 5 eV, but rises to 55 μm² per μm³ by 5 eV. The sphere's plasmon needs ε₁ near −3.5 and a small ε₂.", "From 1.42 eV to 2.75 eV, ε₁ is negative for one polarisation and positive for another, and that is the widest of several such stretches. But to count as hyperbolic it has to be larger in size than ε₂ in both, and no such range is 0.05 eV wide. Within that stretch it comes nearest at 1.70 eV, where ε is −6.2 + 23i across c and 4.2 + 16i along c."]}, "run_times": {"this_property": ["r²SCAN single point with independent-particle optics (12 atoms, 588 k-points, 189 bands, k·p interpolation between the k-points, spin-polarised): 85 s on 16 vCPUs (AMD EPYC)."]}}